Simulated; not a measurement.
{"formula": "La3Os2O10", "space_group": "C2/m", "property": "surface energy and band edges", "of": {"face": "(1 1 0)", "terminations": ["half a plane of La, with O at 0.52 Å and O at 0.69 Å beneath it as cut", "half a plane of La, with O at 0.52 Å and O at 0.63 Å beneath it as cut"]}, "method": {"name": "r²SCAN on a slab, with HSE06 for the band edges that are marked so", "program": "dft", "known_error": "Magnets with a gap are untested, and on ten faces of other crystals ionisation energies were on average 0.8 eV too low in r²SCAN and 0.4 eV off in HSE06, and up to 1.7 and 1.1 too low."}, "notes": ["The slab was started in the crystal's magnetic order, and no other was tried at the face.", "The band edges given are the crystal's own.", "The surface stress is rough: in our test on one face of a metal, it went from 0.8 to 1.9 N/m with the mesh and the thickness.", "The moments are sizes, for each element's outermost atoms, however deep those lie. Each is within a sphere whose radius is about 0.4 of its atom's shortest bond, so a change in that bond at the face changes the value by that alone.", "The cut leaves half of one plane on each side, and a face that ends in a whole plane can have very different values.", "The cut breaks 21.5 La–O (2.39 to 2.72 Å) bonds per nm², besides 5.4 La–O (3.23 to 3.24 Å) contacts, for the two new faces together.", "The slab's two sides differ, so its energy and stress are their means, and any pair of numbers is in the order of the terminations.", "The slab's atoms weren't shaken in DFT, so any distortion that orders the orbitals at the face may have been missed. In our tests with a U on six faces whose ions have a choice of orbitals, shaking lowered two surface energies, by 12 and 23%.", "The slab is bare and stoichiometric. A learned potential (PET-OMat) chose its cut and starting positions, from which r²SCAN relaxed it, with its middle held. A reconstruction may have been missed.", "The values leave out spin–orbit coupling.", "The remaining notes are on the crystal's structure and ground state.", "The magnetic orders were compared without spin–orbit coupling, which is strong on Os, and can change which is lowest.", "r²SCAN can choose the wrong magnetic order, or give one to a crystal that really has none."], "caution": "Some of these results are doubtful; see the notes after them.", "structure": {"cell": {"a": 7.908, "b": 7.972, "c": 6.967, "beta": 115.77}, "sites": [["La", "2a", 0, 0, 0], ["La", "4h", 0, 0.2576, 0.5], ["Os", "4i", 0.3674, 0, 0.8232], ["O", "4i", 0.0974, 0, 0.7174], ["O", "4i", 0.3255, 0, 0.5258], ["O", "4i", 0.3587, 0, 0.1033], ["O", "8j", 0.1383, 0.263, 0.2113]], "relaxed_in": "r²SCAN", "starting_structure": "a measured one from the Crystallography Open Database", "slab": {"atoms": 120, "thickness_A": 21.2, "surface_cell": {"a": 5.62, "b": 13.33, "gamma": 84.2}}}, "values": {"mean_surface_energy_J_per_m2": 1.13, "ionisation_energy_eV": [3.68, 3.85], "electron_affinity_eV": [3.38, 3.55], "ionisation_energy_hse06_eV": [4.32, 4.73], "electron_affinity_hse06_eV": [3.12, 3.52], "work_function_eV": [3.49, 3.66], "mean_tensile_surface_stress_averaged_over_directions_N_per_m": 0.3, "outer_atoms_move_out_from_slab_middle_A": [{"La": -0.47}, {"La": -0.45}], "moment_within_spheres_of_topmost_atoms_μB": [{"Os": {"least": 0.13, "greatest": 0.85}}, {"Os": {"least": 0.18, "greatest": 0.85}}], "their_moment_within_spheres_in_the_crystal_μB": [{"Os": 0.27}, {"Os": 0.67}]}, "ground_state": {"method": "r²SCAN", "program": "dft", "energy_above_hull_meV_per_atom": 0, "magnetic_order": "antiferromagnetic"}, "notes_on_the_results": {"notes": ["The slab has next to no gap. That may be because its faces have states of their own or charge passes between them, but also because its d or f electrons have filled other orbitals than in the crystal, so all its values are doubtful.", "HSE06 was run on a mesh that is coarse for a slab with no gap, so its band edges are less sure.", "Another cut of this face gives 1.22 J/m², as the mean of its two sides.", "The remaining notes are on the crystal's structure and ground state.", "In its magnetic order, a distortion shifts atoms by up to 0.03 Å, which is averaged out in the structure that is given.", "Without a U, the gap in r²SCAN of a compound with moments on an open d shell can be several times too narrow."]}, "run_times": {"this_property": ["The learned potential PET-OMat, first guess at the structure, which DFT may not use (30 atoms): 15 s on 4 vCPUs (AMD EPYC).", "The learned potential PET-OMat, screening and relaxations of candidate slabs, 4 runs: from 2.1 min (at most 96 atoms, 1 face) to 8.5 min (at most 96 atoms, 8 faces) on 16 vCPUs (AMD EPYC), summing to 21 min.", "r²SCAN single point, 28 runs (spin-polarised): from 26 s (30 atoms, 12 k-points, cell with vacuum) to 15 min (90 atoms, 30 k-points, cell with vacuum) on 16 vCPUs (AMD EPYC), summing to 2.4 h.", "r²SCAN single point, 7 runs (spin-polarised): from 4.9 min (60 atoms, 350 k-points) to 25 min (150 atoms, 30 k-points, cell with vacuum) on 32 vCPUs (AMD EPYC), summing to 1.7 h.", "r²SCAN relaxation in a fixed cell, 12 runs (spin-polarised, cell with vacuum): from 73 s (30 atoms, 16 k-points, 7 steps) to 27 min (150 atoms, 6 k-points, 15 steps) on 16 vCPUs (AMD EPYC), summing to 1.8 h.", "r²SCAN relaxation in a fixed cell, 3 runs (spin-polarised, cell with vacuum): from 7.7 min (120 atoms, 21 k-points, 7 steps) to 20 min (150 atoms, 16 k-points, 11 steps) on 32 vCPUs (AMD EPYC), summing to 46 min.", "r²SCAN single point with band energies, 3 runs (spin-polarised, cell with vacuum): from 12 min (120 atoms, 50 k-points, bands at 22 k-points) to 23 min (150 atoms, 30 k-points, bands at 14 k-points) on 32 vCPUs (AMD EPYC), summing to 56 min.", "r²SCAN single point with band energies, 2 runs (30 atoms, bands at 1 k-point, spin-polarised): 15 s (18 k-points) and 33 s (60 k-points) on 16 vCPUs (AMD EPYC).", "HSE06 single point with band energies (30 atoms, 18 k-points, bands at 5 k-points, spin-polarised): 93 s on 16 vCPUs (AMD EPYC).", "HSE06 single point, 5 runs (spin-polarised, cell with vacuum): from 3.7 min (30 atoms, 12 k-points) to 20 min (90 atoms, 4 k-points) on 16 vCPUs (AMD EPYC), summing to 59 min.", "Together these used 198 vCPU-hours.", "These runs were for 6 cuts of its faces together."]}}